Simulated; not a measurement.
{"formula": "C6H14Cl2CuN6O4", "space_group": "P2_1/c", "property": "relaxed structure and formation energy", "method": {"name": "r²SCAN+rVV10", "program": "dft", "known_error": "On molecular and organic crystals with hydrogen in our tests, none with a Hubbard U, it put 14 formation energies 0.1 eV per atom below their measured enthalpies, and made volumes 5% too small, on average. Its competing phases and elements may have used any of our builds. Put on one zero, their energies agreed within 0.13 meV per atom in nine of ten, but about one magnetic run in fifty ended in another state."}, "notes": ["The hull is built from a list of measured and predicted phases of these elements, in the same method. Most of those were relaxed by a learned potential and then loosely by DFT, which in a few left the potential's cell as it was.", "In our tests the cohesive energies of 22 transition metals missed by 0.4 eV per atom on average, and a compound carries its elements' errors in proportion.", "The formation energy leaves out zero-point energy, which matters with so much hydrogen, and in our tests those of compounds rich in N–H bonds lay 0.06 to 0.19 eV per atom below their measured enthalpies.", "The cohesive energy is relative to free atoms, and not to free molecules.", "An organic compound can lie far above the hull and still keep, since its bonds change only over high barriers.", "The groups are judged by their atoms' distances, and leave out bonds to metals.", "A label such as C1 counts that element's sites, in the structure's order.", "The formation energy is relative to fcc Cu, graphite, O₂ molecules, N₂ molecules, H₂ molecules and Cl₂ molecules.", "Our list of phases has no other structure of this formula, so none was compared.", "r²SCAN binds monovalent Cu in oxides too weakly against divalent Cu and the metal, by about 0.1 eV for each Cu atom in our test against measurement. So it makes Cu₂O unstable against CuO and Cu, though the real one is stable. r²SCAN binds monovalent Cu in halides too weakly against divalent Cu and the metal, by 0.3 to 0.5 eV for each Cu atom in our tests against measurement. So it makes the real CuCl, CuBr and CuI unstable, and halides with less Cu too stable.", "Without a U, the gap in r²SCAN+rVV10 of a compound with moments on an open d shell can be several times too narrow.", "r²SCAN+rVV10 can choose the wrong magnetic order, or give one to a crystal that really has none."], "caution": "Some of these results are doubtful; see the notes after them.", "structure": {"cell": {"a": 6.88, "b": 12.824, "c": 7.125, "beta": 97.62}, "sites": [["Cu", "2a", 0, 0, 0], ["C", "4e", 0.2321, 0.0958, 0.2804], ["C", "4e", 0.3083, 0.188, 0.4008], ["C", "4e", 0.3779, 0.7419, 0.9276], ["O", "4e", 0.0861, 0.1193, 0.1559], ["O", "4e", 0.3066, 0.0083, 0.3016], ["N", "4e", 0.205, 0.7162, 0.8303], ["N", "4e", 0.4259, 0.6581, 0.4526], ["N", "4e", 0.4978, 0.167, 0.5055], ["H", "4e", 0.0957, 0.7299, 0.3162], ["H", "4e", 0.1698, 0.6396, 0.8162], ["H", "4e", 0.1981, 0.2074, 0.4935], ["H", "4e", 0.3152, 0.2544, 0.3063], ["H", "4e", 0.3363, 0.6013, 0.3909], ["H", "4e", 0.4506, 0.1343, 0.9647], ["H", "4e", 0.4622, 0.5914, 0.967], ["Cl", "4e", 0.1916, 0.0484, 0.7791]], "relaxed_in": "r²SCAN+rVV10", "before_relaxation": {"source": "a measured one from the Crystallography Open Database", "space_group": "P2_1/c", "cell": {"a": 7.047, "b": 12.953, "c": 7.297, "beta": 100.25}, "sites": [["Cu", "2a", 0, 0, 0], ["C", "4e", 0.2278, 0.0957, 0.281], ["C", "4e", 0.302, 0.1853, 0.4053], ["C", "4e", 0.3797, 0.739, 0.9321], ["O", "4e", 0.0831, 0.1191, 0.156], ["O", "4e", 0.3029, 0.0101, 0.3013], ["N", "4e", 0.2048, 0.713, 0.8438], ["N", "4e", 0.4254, 0.6625, 0.4554], ["N", "4e", 0.4941, 0.1659, 0.5078], ["H", "4e", 0.1218, 0.7398, 0.3043], ["H", "4e", 0.1747, 0.649, 0.8262], ["H", "4e", 0.2153, 0.1978, 0.4923], ["H", "4e", 0.3039, 0.2469, 0.33], ["H", "4e", 0.3415, 0.6158, 0.4155], ["H", "4e", 0.461, 0.145, 0.9894], ["H", "4e", 0.4719, 0.6028, 0.9689], ["Cl", "4e", 0.1897, 0.0475, 0.7936]]}}, "values": {"formation_energy_eV_per_atom": -0.538, "energy_above_hull_meV_per_atom": 100, "cohesive_energy_eV_per_atom": 4.35, "band_gap_eV": 1.55, "gap_is_direct": false, "least_direct_gap_eV": 2.27, "density_g_per_cm3": 1.96, "volume_Å3_per_atom": 9.44, "magnetic_order": "ferromagnetic", "kind_of_order_is_decided_in_this_method": false, "net_moment_μB_per_formula_unit": 1.0, "covalent_groups_of_non_metals_per_formula_unit": {"C3H7N3O2": 2}, "dimensions_of_bonding": 0, "is_polar": false, "nearest_neighbours_Å": {"N–H": 1.01, "C–H": 1.09, "C–O": 1.23, "C–N": 1.33, "Cu–O": 1.94, "H–Cl": 2.26}, "neighbours": {"Cu": "2 O at 1.94 Å (180° apart) and 2 Cl at 2.27 Å [CuO₂Cl₂ square]", "C1": "2 O at 1.23 and 1.28 Å (125° apart) and 1 C at 1.51 Å", "C2": "2 H at 1.09 and 1.10 Å (107° apart), 1 N at 1.44 Å and 1 C at 1.51 Å (N–C–C 112°)", "C3": "3 N (2 at 1.33 and 1 at 1.34 Å)", "O1": "1 C at 1.28 Å and 1 Cu at 1.94 Å (C–O–Cu 111°)", "O2": "1 C at 1.23 Å", "N1 and N2": "2 H at 1.01 to 1.02 Å (117 to 119° apart) and 1 C at 1.33 to 1.34 Å", "N3": "1 H at 1.02 Å and 2 C at 1.33 and 1.44 Å (C–N–C 123°)", "H1 and H7": "1 N at 1.02 Å, facing 1 O at 1.92 to 1.96 Å (N–H···O 148 to 168°)", "H2": "1 N at 1.01 Å, facing 1 O at 2.13 Å (N–H···O 140°)", "H3 and H4": "1 C at 1.09 to 1.10 Å", "H5 and H6": "1 N at 1.01 to 1.02 Å, facing 1 Cl at 2.26 to 2.35 Å (N–H···Cl 167 to 169°)", "Cl": "1 H at 2.26 Å (bonded to another atom) and 1 Cu at 2.27 Å"}, "lowest_mixture_of_other_formulas": [{"formula": "NH4Cl", "space_group": "P-43m", "share_of_atoms": 0.364, "formation_energy_eV_per_atom": -0.706, "structure_is_from": "the Materials Project"}, {"formula": "NH4HCO3", "space_group": "Pccn", "share_of_atoms": 0.303, "formation_energy_eV_per_atom": -0.965, "structure_is_from": "the Materials Project"}, {"formula": "C3H3O3N3", "space_group": "C2/c", "share_of_atoms": 0.121, "formation_energy_eV_per_atom": -0.711, "structure_is_from": "the Materials Project"}, {"formula": "C", "share_of_atoms": 0.121}, {"formula": "N2", "space_group": "P4_2/mnm", "share_of_atoms": 0.061, "formation_energy_eV_per_atom": -0.047, "structure_is_from": "the Materials Project"}, {"formula": "Cu", "share_of_atoms": 0.03}], "energy_above_that_mixture_meV_per_atom": 100}, "measured": ["Measured at an unlisted temperature: a = 7.047 Å, b = 12.953 Å, c = 7.297 Å and β = 100.25° (Acta Crystallographica, Section C, 2001; COD 2011722). The relaxed volume is 4.9% smaller. In the measured cell, the relaxed fractional coordinates put every atom but H within 0.11 Å of its measured place, and every H within 0.26 Å. A measured place of H is often rough, above all where it was found with X-rays, which hardly see H and put it too near the atom that it is bonded to.", "Measured: volume 9.93 Å³/atom (293 K, diffraction)."], "notes_on_the_results": {"notes": ["DFT reaches this structure both by itself and after a learned potential has taken the relaxation's first steps. No distortion of lower symmetry was looked for, except any that an order of spins or orbitals brings, so the crystal may be unstable against one.", "The lowest orders that were compared lie within 1 meV per magnetic atom of each other, so in this method the crystal would order only below about 10 K, if at all, unless other pairs of spins couple more strongly.", "The strongest bonds, judged by their lengths, form separate CuC₆O₄N₆H₁₄Cl₂ groups, and the shortest contact between those is O–H at 1.92 Å. Between atoms other than H it is O–N at 2.87 Å.", "The magnetic order is undecided, since the lowest states are too close to rank with confidence.", "The band gap runs from the top of the valence bands at a point near k = (0.21, 0, 0.45) in the majority spin to the bottom of the conduction bands at the zone-boundary point k = (0.5, 0, 0) in the other. The least direct gap within one spin lies at the zone-boundary point k = (0.5, 0, 0). Here k is in the reciprocal axes of the conventional cell."]}, "run_times": {"relaxation_and_ground_state": ["The learned potential PET-MAD, first guess at the structure, which DFT may not use (66 atoms): 32 s on 4 vCPUs (AMD EPYC).", "r²SCAN+rVV10 single point, 15 runs: from 11 s (66 atoms, 12 k-points, light settings) to 44 s (132 atoms, 8 k-points, spin-polarised, light settings) on 16 vCPUs (Intel Xeon), summing to 6.0 min.", "r²SCAN+rVV10 relaxation, 4 runs (66 atoms, spin-polarised): from 65 s (12 k-points, 10 steps) to 3.5 min (18 k-points, 13 steps) on 16 vCPUs (Intel Xeon), summing to 7.3 min.", "r²SCAN+rVV10 single point with band energies, 2 runs (66 atoms, 72 k-points, spin-polarised): 58 s (bands at 59 k-points) and 2.1 min (bands at 32 k-points) on 16 vCPUs.", "Together these used 4.4 vCPU-hours."]}}